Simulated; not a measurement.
{"material": "amorphous Si₄₆Sn₁₅Te₃₉", "family": "selector and phase-change alloys", "design": {"base": "Si", "second": "Te", "second_percent": 39, "third": "Sn", "third_percent": 15, "fourth": null, "fourth_percent": 0}, "nominal_atomic_percent": {"Si": 46.0, "Sn": 15.0, "Te": 39.0}, "method": "One cell of this glass, which learned potentials quenched from the melt and DFT then relaxed. One cell's values scatter about the glass's. The melts were cooled under a load, which was chosen to bring six trial glasses near their measured densities. So fast a quench leaves more disorder than a real glass has, and the composition may really crystallise or unmix. VASP then calculated the cells in r²SCAN+rVV10 at one k-point, without spin. A cell counts as relaxed if no force is over 0.15 eV/Å. A learned potential proposes how the ions follow a strain or a field, and directions in which it slides are pinned. That can leave one cell's modulus a fifth too high. The moduli are Voigt's averages, an upper bound. Neighbours are counted within 0.4 Å of the sum of their covalent radii but not across four-membered rings, and their means are over the atoms. The mean bond length averages each kind of bond's median. The formation energy is from the elements' crystals and molecules, whose runs had their own cutoff and k-meshes, with no correction. The electrons' responses are plain r²SCAN's. The spectrum is of independent electrons on a finer mesh, with the empty bands raised by HSE06's shift. Tauc's line is fitted where α is 100,000 to 400,000 per cm. The index is at 1550 nm, from that spectrum alone. The index leaves out the defects' absorption, below the Tauc gap or under 0.25 eV in r²SCAN. A nearly gapless cell's index can be a fifth from the others'.", "check_against_measurements": {"summary": "Against measurements on chalcogenide films and glasses, this method's mean error, and its root-mean-square error in a change, were: density 3% low and 4% (32 cases, and 1 with no value); Young's modulus 14% low and 20% (32 cases); index 7% high and 11% (18 cases); dielectric constant κ 4% high and 24% (8 cases, and 2 with no value); Tauc gap 22% low and 29% (27 cases). Over amorphous materials of all sorts, they were 1% high and 2% for 50 bond lengths, and 1% high and 13% for 53 coordination numbers. Between like materials the Tauc gap did no better than predicting no change. There were too few cases to judge dielectric constant κ. No formation energy or thermal conductivity was compared.", "properties": {"density": {"bar": "met", "least_change_taken_as_resolved": "10%"}, "Young's modulus": {"bar": "missed, with an error in a change of 20%, against a bar of 13% and 44% for predicting no change", "least_change_taken_as_resolved": "22%"}, "refractive index": {"bar": "missed, with an error in a change of 11%, against a bar of 3.5% and 22% for predicting no change", "least_change_taken_as_resolved": "13%"}, "mean bond length": {"bar": "missed, with an error in a change of 2.7% among films, against a bar of 2% and 22% for predicting no change", "least_change_taken_as_resolved": "4%"}, "mean coordination number": {"bar": "missed, with an error in a change of 13% (15% among films), against a bar of 10% and 69% for predicting no change", "least_change_taken_as_resolved": "17%"}}, "failed": {"Tauc gap, between like materials": "an error in a change of 29%, against a bar of 9% and 24% for predicting no change"}}, "atoms_in_the_cell": {"Si": 46, "Sn": 15, "Te": 39}, "density_g_per_cm3": 4.509, "youngs_modulus_gpa": 33.587, "mean_coordination": 3.16, "mean_bond_length_angstrom": 2.587, "formation_energy_ev_per_atom": 0.034, "refractive_index": 3.979, "tauc_gap_ev": 0.793, "bulk_modulus_gpa": 24.612, "shear_modulus_gpa": 13.197, "hse06_gap_between_levels_at_gamma_ev": 0.96, "failures": ["It gave no response to a field. Its Born charges missed their sum rule by over 0.1 e an atom, as a stalled run's can, and it is left out."], "structure_from_the_learned_potential": {"cubic_cell_side_angstrom": 14.388, "positions_angstrom": {"Si": [[13.058, 4.92, 0.187], [8.609, 11.191, 12.036], [8.324, 14.059, 8.376], [7.102, 0.251, 14.063], [1.215, 2.414, 10.79], [6.444, 4.005, 1.452], [5.795, 4.659, 5.185], [9.355, 2.587, 10.895], [11.358, 4.357, 1.765], [6.647, 3.148, 3.644], [4.182, 9.806, 13.466], [13.807, 10.058, 11.274], [9.275, 13.476, 2.892], [7.729, 3.4, 12.416], [8.071, 11.174, 14.327], [11.707, 10.993, 1.968], [11.488, 2.669, 11.94], [1.146, 11.465, 11.926], [6.57, 14.259, 11.72], [1.902, 10.466, 13.96], [13.282, 2.104, 10.518], [6.639, 11.958, 11.093], [13.274, 1.088, 0.896], [5.76, 10.947, 0.423], [9.943, 13.06, 11.471], [8.557, 0.364, 10.592], [10.687, 13.529, 13.617], [8.786, 13.27, 0.569], [0.375, 13.608, 12.291], [14.082, 13.396, 0.139], [0.03, 9.063, 0.235], [9.988, 2.512, 0.979], [11.129, 12.263, 3.79], [4.791, 10.524, 11.305], [11.601, 12.964, 9.829], [13.492, 14.184, 10.373], [11.418, 1.351, 13.909], [3.016, 7.248, 5.682], [12.623, 9.812, 13.263], [12.383, 1.217, 3.089], [7.765, 2.53, 0.171], [4.564, 3.715, 6.962], [3.042, 1.884, 6.853], [1.345, 1.776, 8.514], [10.038, 1.289, 2.954], [12.272, 11.923, 14.312]], "Sn": [[9.417, 8.697, 8.378], [1.67, 4.644, 3.021], [5.251, 5.994, 11.015], [2.439, 9.166, 8.626], [6.843, 6.669, 0.851], [10.757, 7.864, 13.685], [4.67, 1.356, 3.534], [10.293, 5.297, 5.459], [0.428, 5.947, 8.797], [6.803, 0.859, 6.499], [13.43, 9.325, 6.369], [4.637, 1.091, 10.248], [7.801, 9.727, 4.193], [7.85, 6.112, 9.054], [4.5, 12.729, 3.69]], "Te": [[8.943, 2.628, 4.829], [7.228, 11.753, 8.604], [9.999, 4.148, 8.986], [0.618, 6.659, 5.239], [10.692, 10.494, 5.539], [13.516, 3.077, 8.135], [4.304, 6.16, 3.76], [3.679, 9.615, 5.886], [1.923, 4.724, 11.184], [2.917, 11.794, 10.117], [7.406, 12.714, 4.485], [9.905, 6.191, 2.636], [5.26, 9.775, 2.567], [1.948, 1.988, 4.592], [12.111, 5.142, 12.234], [0.562, 13.762, 8.344], [4.257, 7.275, 13.716], [13.445, 9.324, 2.605], [0.628, 6.551, 0.418], [5.21, 8.761, 9.587], [7.973, 5.889, 12.579], [4.126, 13.978, 7.002], [12.386, 10.621, 9.228], [0.71, 7.953, 11.182], [9.445, 9.666, 1.5], [12.826, 3.638, 3.809], [13.156, 13.67, 4.478], [4.061, 3.037, 1.293], [5.209, 3.174, 12.212], [6.403, 3.022, 8.501], [9.202, 8.856, 11.37], [1.659, 12.329, 1.34], [3.525, 5.88, 7.862], [10.771, 14.03, 7.7], [4.993, 13.444, 0.62], [11.906, 7.236, 7.699], [7.481, 6.386, 6.095], [0.385, 3.016, 0.229], [2.352, 0.806, 12.418]]}}, "structure_relaxed_by_dft": {"cubic_cell_side_angstrom": 14.365, "positions_angstrom": {"Si": [[13.085, 4.926, 0.199], [8.594, 11.253, 12.056], [8.375, 14.045, 8.279], [7.155, 0.317, 13.986], [1.324, 2.36, 10.726], [6.499, 4.072, 1.398], [5.836, 4.7, 5.142], [9.465, 2.596, 10.834], [11.393, 4.413, 1.811], [6.723, 3.203, 3.583], [4.27, 9.821, 13.492], [13.824, 10.032, 11.283], [8.983, 13.566, 2.972], [7.846, 3.414, 12.373], [8.083, 11.225, 14.357], [11.578, 11.044, 1.93], [11.585, 2.662, 11.904], [1.181, 11.433, 11.941], [6.66, 14.343, 11.654], [1.974, 10.456, 13.959], [13.359, 2.051, 10.482], [6.651, 12.039, 11.102], [13.32, 1.085, 0.886], [5.758, 11.071, 0.522], [9.968, 13.066, 11.418], [8.633, 0.404, 10.482], [10.672, 13.568, 13.566], [8.814, 13.33, 0.613], [0.447, 13.597, 12.269], [14.109, 13.377, 0.128], [0.062, 9.101, 0.25], [10.05, 2.59, 0.979], [10.895, 12.32, 3.714], [4.856, 10.523, 11.293], [11.651, 12.877, 9.818], [13.545, 14.109, 10.334], [11.461, 1.395, 13.887], [2.779, 7.12, 5.669], [12.628, 9.87, 13.261], [12.397, 1.162, 3.06], [7.839, 2.572, 0.144], [4.646, 3.683, 6.903], [3.098, 1.862, 6.757], [1.429, 1.746, 8.438], [10.067, 1.237, 2.863], [12.253, 11.973, 14.277]], "Sn": [[9.362, 8.794, 8.409], [1.719, 4.5, 3.113], [5.417, 5.977, 10.966], [2.378, 9.002, 8.852], [6.865, 6.76, 0.809], [10.782, 7.94, 13.737], [4.936, 1.181, 3.365], [10.397, 5.268, 5.526], [0.535, 5.83, 8.784], [6.872, 0.623, 6.202], [13.051, 9.545, 6.085], [4.771, 1.112, 10.065], [5.782, 9.451, 5.179], [7.923, 6.165, 9.058], [4.268, 12.603, 4.166]], "Te": [[8.982, 2.629, 4.754], [7.152, 11.819, 8.615], [10.094, 4.23, 9.011], [0.458, 6.307, 5.32], [10.39, 10.445, 5.384], [13.56, 3.066, 8.1], [4.302, 6.251, 3.793], [2.886, 9.673, 5.747], [2.075, 4.666, 11.144], [2.923, 11.719, 10.098], [7.027, 12.111, 4.72], [10.115, 6.326, 2.759], [4.701, 9.842, 2.452], [2.063, 1.782, 4.473], [12.135, 5.14, 12.207], [0.583, 13.707, 8.26], [4.308, 7.27, 13.701], [13.366, 9.396, 2.596], [0.646, 6.593, 0.523], [5.274, 8.815, 9.483], [8.08, 5.897, 12.591], [4.177, 13.932, 7.036], [12.468, 10.539, 9.198], [0.751, 7.907, 11.27], [9.413, 9.614, 1.455], [12.887, 3.554, 3.806], [13.055, 13.54, 4.431], [4.126, 3.127, 1.289], [5.34, 3.175, 12.086], [6.578, 2.895, 8.276], [9.193, 8.92, 11.43], [1.698, 12.32, 1.356], [3.584, 5.892, 7.845], [10.838, 13.892, 7.646], [5.009, 13.571, 0.528], [11.768, 7.338, 7.511], [7.607, 6.314, 6.148], [0.46, 3.02, 0.226], [2.454, 0.786, 12.386]]}}, "run_times": ["melt and quench on a learned NEP in LAMMPS, and an anneal on PET-MAD-S 1.6, 6 runs (100 atoms): 1,338 to 1,369 s each on 4 vCPUs (AMD EPYC).", "r²SCAN+rVV10 relaxation in VASP, 6 runs (100 atoms): 386 to 1,344 s each on 16 vCPUs (AMD EPYC).", "r²SCAN response to a field in VASP, 3 runs (100 atoms): 1,487 to 4,125 s each on 16 vCPUs (AMD EPYC, Intel Xeon).", "r²SCAN+rVV10 force constants in VASP, 2 runs (100 atoms): 463 to 507 s each on 16 vCPUs (AMD EPYC, Intel Xeon).", "r²SCAN+rVV10 elastic constants in VASP, 6 runs (100 atoms): 567 to 1,204 s each on 16 vCPUs (AMD EPYC, Intel Xeon).", "HSE06 levels in VASP, 4 runs (100 atoms): 123 to 205 s each on 16 vCPUs (AMD EPYC, Intel Xeon).", "r²SCAN optical spectrum in VASP, 4 runs (100 atoms): 547 to 839 s each on 16 vCPUs (AMD EPYC).", "r²SCAN response to a field in VASP, with no result: 84 s on 16 vCPUs (AMD EPYC)."]}